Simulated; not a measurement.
{"formula": "LaRh2SbAs", "space_group": "P4/nmm", "property": "magnetic moments under pressure", "method": {"name": "r²SCAN, from cells of slightly less and more volume with the shape and atoms relaxed, at 0 K", "program": "dft", "known_error": "In our tests of r²SCAN on three strongly magnetic metals, the net moment's fall with pressure was within 12% of the measured one in two of them, but three times too small in YFe₂, and in 29 crystals whose d ln m/d ln V was 1 or more, another meta-GGA found no magnetic order in half, and typically differed by a factor of two in the rest."}, "notes": ["The values leave out spin–orbit coupling.", "The remaining notes are on the crystal's structure and ground state.", "The magnetic orders were compared without spin–orbit coupling, which is strong on Rh, and can change which is lowest."], "caution": "The crystal's structure or ground state is in some doubt; see the notes after the results.", "structure": {"origin_choice": 2, "cell": {"a": 4.473, "c": 10.131}, "sites": [["La", "2c", 0.25, 0.25, 0.2679], ["Rh", "2a", 0.75, 0.25, 0], ["Rh", "2c", 0.25, 0.25, 0.6019], ["Sb", "2c", 0.25, 0.25, 0.8613], ["As", "2b", 0.75, 0.25, 0.5]], "relaxed_in": "r²SCAN", "starting_structure": "a calculated one from the Open Quantum Materials Database"}, "values": {"log_moment_slope_with_log_volume": 5.71, "hydrostatic_bulk_modulus_GPa": 128}, "ground_state": {"method": "r²SCAN", "program": "dft", "energy_above_hull_meV_per_atom": 0, "magnetic_order": "antiferromagnetic", "kind_of_order_is_decided_in_this_method": false}, "notes_on_the_results": {"notes": ["With 2% less and more volume (steps of 0.02 in ln V), and the shape and atoms relaxed, in the same magnetic order, the pressure changes by +2.66 and −2.44 GPa, which is a bulk modulus of 128 GPa. Each 1% of volume changes a by 0.37% and c by 0.26%.", "The integral of the spin density's size, which is 0.08 μB per atom, changes by −14.24% when squeezed and by +8.58% when stretched, so d ln m/d ln V is 5.71.", "The remaining notes are on the crystal's structure and ground state.", "The magnetic order is undecided, since the lowest states are too close to rank with confidence. DFT often gives a metal weak moments that the real one lacks, so this one's may not be real."]}, "run_times": {"this_property": ["r²SCAN relaxation in a fixed cell, 7 runs (20 atoms, 256 k-points, spin-polarised): from 40 s (3 steps) to 62 s (4 steps) on 16 vCPUs (AMD EPYC), summing to 6.0 min."]}}